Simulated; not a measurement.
{"formula": "Ca2Cu3Ge2", "space_group": "C2/m", "property": "optical response and colour of a metal", "method": {"name": "r²SCAN", "program": "dft", "known_error": "In our tests on 21 metals, its reflectance near 633 nm missed the measured one by 4 percentage points in the median, but by 19 to 28 in copper, TiN and AuAl₂, and in an earlier test by 38 in VN."}, "notes": ["The spectrum is that of independent particles, without local fields or spin–orbit coupling. The free electrons' damping isn't calculated, but taken as 0.1 eV. The transitions between bands are smeared by 0.1 eV, and their lifetimes, which would smooth peaks and dips, are left out.", "A reflectance is a flat surface's at normal incidence, and the colour is that of its mirror reflection in daylight. They and ε are means over polarisations. The film is free-standing and has that mean ε, and the sunlight is AM1.5G. The sphere is far smaller than the wavelength, and a value for a range is a mean over photon energy.", "r²SCAN puts the filled d bands of Cu too high, so any transitions from them begin too low, in a true metal by some tenths of an eV.", "The lowest plasmon is taken as the first energy at which ε₁ rises through zero with an ε₂ under 2, or under 5 if that zero is sharp. The strongest peak of energy loss can lie far higher. Over 8 eV ε₁ often grazes zero, so the plasmon can be many eV wide, and another zero could have counted. Its energy hasn't been tested against measurement."], "structure": {"cell": {"a": 10.433, "b": 4.145, "c": 6.487, "beta": 115.48}, "sites": [["Ca", "4i", 0.3519, 0, 0.2423], ["Cu", "2a", 0, 0, 0], ["Cu", "4i", 0.099, 0, 0.418], ["Ge", "4i", 0.3606, 0, 0.7633]], "relaxed_in": "r²SCAN", "starting_structure": "a calculated one from the Alexandria database"}, "values": {"unscreened_plasma_energy_of_free_electrons_eV": 4.29, "least_unscreened_plasma_energy_over_polarisations_eV": 2.85, "polarisation_of_plasmon_and_onset": "in the direction in which the crystal conducts best", "lowest_plasmon_eV": 13.91, "interband_onset_eV": null, "reflectance_percent": {"450 nm": 51, "550 nm": 56, "633 nm": 58, "650 nm": 58}, "permittivity_at_633_nm": {"ε1": -5.0, "ε2": 17}, "interband_ε2": {"0.5 eV": 32, "0.75 eV": 23, "1 eV": 30, "1.25 eV": 24, "1.5 eV": 27, "2 eV": 16, "3 eV": 8.2, "5 eV": 6.5}, "plasmonic_quality_−ε1/ε2_at_633_nm": 0.3, "colour_CIELAB": {"L*": 80, "a*": -2, "b*": 5, "C*": 5}, "sunlight_absorbed_by_an_opaque_piece_percent": 43, "daylight_through_a_10_nm_film_percent": 29, "width_of_hyperbolic_range_eV": 0.0, "absorption_of_a_small_sphere_in_water_um2_per_um3": {"400 to 700 nm": 20, "700 to 1350 nm": 5.4}, "mean_interband_ε2_from_800_to_2500_nm": 26}, "ground_state": {"method": "r²SCAN", "program": "dft", "energy_above_hull_meV_per_atom": 107, "magnetic_order": "none"}, "notes_on_the_results": {"notes": ["The free electrons' plasma energy is 4.29 eV (5.2 along b, 4.5 at 47° from a and 2.9 at 22° from c). The plasmon is given for light polarised in the direction in which the crystal conducts best. That polarisation's ε₁ first rises through zero at 1.30 eV, but with an ε₂ of 18 that is too damped to count as a plasmon. The lowest zero that is sharp, or has little loss, is the plasmon at 13.91 eV.", "For light polarised in the direction in which the crystal conducts best, the ε₂ of the transitions between bands is already over 1 at 0.3 eV, the lowest energy that is looked at, so no onset is given. A clear window, in which it stays under 1 just above the plasmon, is looked for only where the plasmon lies under 5 eV.", "At 633 nm, by axis, ε is −15 + 17i at 55° from c, −5.5 + 18i along b and 5.5 + 14i at 30° from a. Depending on the polarisation, the reflectance runs from 43 to 71%, a contrast of 28 points.", "The absorption of a small sphere of it in water has no strong, clear peak between 0.5 and 5 eV, but rises to 75 μm² per μm³ by 5 eV. The sphere's plasmon needs ε₁ near −3.5 and a small ε₂.", "From 2.74 eV to 4.85 eV, ε₁ is negative for one polarisation and positive for another, and that is the widest of several such stretches. But to count as hyperbolic it has to be larger in size than ε₂ in both, and no such range is 0.05 eV wide. Within that stretch it comes nearest at 3.24 eV, where ε is −3.8 + 6.5i at 44° from c and 4.4 + 7.9i at 19° from a."]}, "run_times": {"this_property": ["r²SCAN single point with independent-particle optics (7 atoms, 525 k-points, 102 bands, k·p interpolation between the k-points): 96 s on 4 vCPUs (AMD EPYC)."]}}